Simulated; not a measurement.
{"formula": "CaPdIn4", "space_group": "Cmcm", "property": "orbital make-up of the electronic states", "method": {"name": "r²SCAN, with Löwdin's projections of the states", "program": "our DFT code", "known_error": "In our tests on 61 crystals, our DFT code and VASP agreed within 0.05 eV on a centre and 1 point on a share nine times in ten, but another choice of orbitals often changes a share by 10 to 60% of itself, and typically moves a centre by 0.1 eV, or by 0.3 for an early metal's d and 0.7 for a metal's p."}, "notes": ["Our DFT code projects the states on free atoms' orbitals, made orthogonal by Löwdin's method, and our own script averages over energy, so counts and shares are approximate.", "A shell's centre is the mean energy of the middle 80% of its filled states, over all its element's atoms, and its marks are the means around their 10% and 90% points. Its count includes its share of the bonds, so a formally empty shell has one too.", "Energies are from the Fermi level, and states are counted down to −12 eV, or −17 for In 5s and In 5p. A shell may have gaps between its marks, so its centre is a mean and needn't be a level. Weight in a distant band can pull a mark far out, and the centre too.", "Densities of states are of both spins, and are converged to about 5%, except beside narrow peaks and in dips. Those at the Fermi level are averaged over about 0.1 eV, so beside a steep edge they take in its tail.", "The rest of the states lies in shells that aren't named, such as most elements' outer s, or in no orbital, as between the atoms. Most metals' empty p shells aren't projected on, so their neighbours' counts and shares take in part of that weight.", "The empty d shell of Ca is projected on for the shares, and not for the counts.", "The d shell of Ca is wide enough to take in part of the neighbours' states, so its weight at the Fermi level can be too high.", "These states are calculated without spin–orbit coupling, which would split In 5p."], "structure": {"cell": {"a": 4.475, "b": 16.714, "c": 7.578}, "sites": [["Ca", "4c", 0, 0.3725, 0.25], ["Pd", "4c", 0, 0.7267, 0.25], ["In", "4a", 0, 0, 0], ["In", "4c", 0, 0.5656, 0.25], ["In", "8f", 0, 0.1828, 0.0494]], "relaxed_in": "r²SCAN", "starting_structure": "a calculated one from the Materials Project"}, "values": {"filled_shells": {"Pd 4d": {"electrons_per_atom": 9.3, "centre_eV": -3.4, "lower_mark_eV": -4.6, "upper_mark_eV": -2.2}, "In 5s": {"electrons_per_atom": 1.2, "centre_eV": -5.46, "lower_mark_eV": -8.5, "upper_mark_eV": -1.5}, "In 5p": {"electrons_per_atom": 2.2, "centre_eV": -2.96, "lower_mark_eV": -7.1, "upper_mark_eV": -0.5}}, "states_at_the_fermi_level_per_eV_per_atom": 0.32, "mean_states_per_eV_per_atom_in_ranges_from_the_fermi_level": {"−1.5 to 0 eV": 0.45, "−0.3 to 0 eV": 0.39, "0 to 0.3 eV": 0.3, "0 to 1.5 eV": 0.33}, "shares_at_the_fermi_level_percent": {"In 5p": 60, "Ca 3d": 15, "In 5s": 13, "Pd 4d": 8, "the rest": 5}, "states_at_the_fermi_level_per_eV_per_atom_of_its_element": {"Ca 3d": 0.28, "Pd 4d": 0.15, "In 5s": 0.063, "In 5p": 0.28}}, "ground_state": {"method": "r²SCAN", "program": "our DFT code", "energy_above_hull_meV_per_atom": 11, "magnetic_order": "none"}, "notes_on_the_results": {"notes": ["Within 1.5 eV of the Fermi level the density of states, per eV and atom and averaged over about 0.1 eV, is highest (0.53) at −0.75 eV. Within 1.5 eV of the Fermi level it is lowest (0.25) at +0.55 eV."]}, "run_times": {"this_property": ["Our DFT code, r²SCAN single point with density of states, 2 runs (12 atoms, 320 k-points, 2,025-point k-mesh for the density of states): 39 to 92 s each on 16 vCPUs.", "Of these, the runs added for the analysis of the shells used 25 vCPU-minutes.", "Of these, the runs added for the analysis of the Fermi level used 10 vCPU-minutes."]}}